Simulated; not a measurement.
{"formula": "BiSb3O9", "space_group": "P2_1/m", "property": "point defect", "of": {"defect": "Ni on Sb's site", "site": ["Sb", "4f", 0.4704, 0.0052, 0.6993]}, "method": {"name": "r²SCAN supercell at one k-point, searched from several starting structures in PBEsol, relaxed in VASP, given its energies by single points in our DFT code, corrected for its size, and set against HSE06's band edges", "program": "VASP 6.6.1 for the supercells' structures, with our DFT code for their energies, our DFT code for the band edges and the permittivity, and pydefect 0.10.1 for the correction", "known_error": "Twenty-nine levels of Ti to Cu, nearly all in tetrahedral semiconductors, were 0.2 eV from measured ones on average, but both in gaps of over 3.5 eV were 0.8 too high; formation energies were 0.5 eV off for Schottky and Frenkel pairs, nearly all in halides, and a like calculation of neutral oxygen vacancies was 0.8 eV off. Those tests were made without one rule that is used here: a carrier that lies mostly on two atoms is counted as deep, however far they are from the defect. All those tests but the oxygen vacancies' had VASP's energies for the supercells, and not our DFT code's. The cells weren't relaxed again in our DFT code, which would usually change the energies only slightly. A capture's relaxation and emission peak are more sensitive to that."}, "caution": "Some of these results are doubtful; see the notes after them.", "structure": {"cell": {"a": 5.456, "b": 7.516, "c": 8.077, "beta": 93.85}, "sites": [["Bi", "2e", 0.0461, 0.25, 0.4316], ["Sb", "2a", 0, 0, 0], ["Sb", "4f", 0.4704, 0.0052, 0.6993], ["O", "2e", 0.1052, 0.25, 0.9909], ["O", "2e", 0.3519, 0.25, 0.6628], ["O", "2e", 0.4204, 0.25, 0.3072], ["O", "4f", 0.1514, 0.5555, 0.7826], ["O", "4f", 0.272, 0.5352, 0.4717], ["O", "4f", 0.3161, 0.5615, 0.1155]], "relaxed_in": "r²SCAN", "starting_structure": "a calculated one from the Alexandria database"}, "values": {"host_band_gap_eV": 3.68, "stable_charges": null, "transition_levels": [{"charges": "+1/0", "above_valence_band_eV": null, "below_conduction_band_eV": null}, {"charges": "0/-1", "above_valence_band_eV": 1.34, "below_conduction_band_eV": 2.34}, {"charges": "-1/-2", "above_valence_band_eV": 1.51, "below_conduction_band_eV": 2.17}, {"charges": "-2/-3", "above_valence_band_eV": 2.54, "below_conduction_band_eV": 1.14}], "formation_energy_with_fermi_level_at_valence_band_top_eV": {"+1": null, "0": 4.42, "-1": 5.76, "-2": 7.27, "-3": 9.81}, "formation_energy_with_fermi_level_in_mid_gap_eV": 3.59, "growth_for_these_energies": {"chemical_potentials_from_elements_at_0_K_eV": {"Ni": -2.93, "Sb": -2.87}, "in_equilibrium_with": ["solid Sb₂O₅", "solid BiSbO₄ from the Materials Project", "solid BiSb₃O₈ from our own calculations", "solid NiSb₂O₆ from the Materials Project"]}, "unpaired_electrons": {"+1": null, "0": 1, "-1": null, "-2": 3, "-3": 2}, "capture_of_a_carrier": {"charge_before": 0, "captures": "electron", "zero_phonon_line_eV": 2.34, "relaxation_energy_eV": 0.8, "mean_phonon_energy_meV": 52, "huang_rhys_factor": 15.4, "classical_barrier_to_nonradiative_capture_eV": 0.74, "emission_peak_if_radiative_eV": 1.54, "emission_width_at_300_K_eV": 0.55}}, "ground_state": {"method": "r²SCAN", "program": "our DFT code", "energy_above_hull_meV_per_atom": 2, "magnetic_order": "none"}, "notes_on_the_results": {"notes": ["Charges from +3 to −3 were calculated, in a supercell of 104 atoms whose images lie 11.0 Å apart. There, at one mean-value k-point, away from Γ, VASP relaxed 35 defect structures with PBEsol, and then, with r²SCAN, the best at each charge that the defect held. A relaxation stops, often at its first step in the second functional, once it is predicted to gain under 4 meV more in the first or 8 meV in the second, and that gain is counted. One that runs out of steps may have up to 50 meV left. The size correction (after Kumagai and Oba) uses a static permittivity of 15 to 25 by axis. Of two sites it is on the one that is lowest at a charge of −3, by 1.63 eV in PBEsol. Its other charges were started only there, and on another site its levels may differ.", "Aligned by the mean electrostatic potential, HSE06's valence-band top lies 0.80 eV below r²SCAN's, and its conduction-band bottom 0.25 eV above r²SCAN's, whose gap is 2.64 eV with the supercell's settings. These values leave out spin–orbit coupling, which narrows the ground state's gap by 0.05 eV. Unless it is said below, a deep level stays put while those edges move, so its depth changes by that edge's shift.", "The formation energies and levels are from single points in our DFT code with r²SCAN, at the same k-point, on the structures that VASP relaxed: the perfect cell's and the defect's at charges of +3, +2, +1, 0, −1, −2 and −3. The elements' energies are our DFT code's too, as the chemical potentials are. The structures, the spins, the orbitals that decide which states count and the relaxation that follows a capture are VASP's. So are r²SCAN's own gap and band edges above.", "At a charge of −3, with two unpaired electrons and 85% of the atoms' spin on one Ni, it has 6 O at 1.91 to 2.19 Å, where Sb had 6 O at 1.88 to 2.09 Å. At a charge of −2, with three unpaired electrons and 65% of the atoms' spin on one Ni, it has 6 O at 1.81 to 2.18 Å, where Sb had 6 O at 1.88 to 2.09 Å. At a charge of −1, it has 6 O at 1.85 to 1.96 Å, where Sb had 6 O at 1.88 to 2.09 Å. At a charge of 0, with one unpaired electron and 76% of the atoms' spin on one O, it has 6 O at 1.84 to 1.93 Å, where Sb had 6 O at 1.88 to 2.09 Å. At a charge of +3, with two unpaired electrons and 77% of the atoms' spin on four O, it has 6 O at 1.87 to 1.94 Å, where Sb had 6 O at 1.88 to 2.09 Å.", "At a charge of +1 it or the atoms near it can rearrange, but the best such structure that was found misses being stable by 0.38 eV where it comes nearest: it has 6 O at 1.81 to 1.91 Å, where Sb had 6 O at 1.88 to 2.09 Å, and lies 0.4 Å off the site, and 2 O atoms have moved 0.7 to 0.8 Å off their sites, and two O have formed a bond of 1.44 Å.", "By these energies the crystal can't form from O₂ at 1000 K and 1 bar (−1.10 eV for O), so, of the growths that its competing phases allow, the one that needs the least of that gas is taken, whether or not it is the best. These energies put the crystal 2 meV per atom above its competing phases of other formulas, which is within the functional's error, so it is taken as level with them, which narrows the chemical potentials' range or fixes them.", "At a charge of 0 the defect can capture an electron from the conduction-band bottom, which frees 2.34 eV. The atoms then move, by 2.3 amu^½ Å in mass-weighted distance, and give 0.80 eV to phonons, so the emission peaks at 1.54 eV. Of that relaxation, 0.29 eV is the correction for the cell's size, mostly for the ions' polarisation beyond it. The motion and its forces are only those within the cell. By the forces that set off that motion, the phonons' mean energy is 52 meV, and so the Huang–Rhys factor is 15. That makes the band 0.48 eV wide at half its height in the cold, and 0.55 eV at 300 K. The two states' parabolas cross 0.74 eV up, which is the classical barrier to capture without light. Any error in HSE06's gap passes into these energies. Stiff modes rule the phonons' mean energy, so the Huang–Rhys factor is a lower bound. This isn't the light of a transition within Ni's own d or f shells, which wasn't calculated. In our tests in GaN, this method's emission peaks were 0.15 to 0.9 eV too low.", "Where Ni has a partly filled d or f shell, its levels are less sure, since r²SCAN misplaces such a shell. The spin isn't settled, since with two unpaired electrons the charge of −1 lies only about 0.04 eV higher than with none. At a charge of +1 a state with two unpaired electrons lay lowest in PBEsol, but had some of its charge in a band. So the one that was kept, with no unpaired electrons, may be an excited state, and that charge more stable than it seems. For the charge of +3, one hole has 75% of its orbital on two atoms, led by one of the host's O atoms 6.3 Å from the defect. So it is counted as deep, and isn't moved with the valence-band top. Its level is fairly near that band, though, and it may really follow part of that move.", "At a charge of +3, but for the move of the valence-band top to HSE06's, holes are bound hardly more deeply than in the perfect crystal, if at all, and may lie on the host. So that charge isn't counted. The closed shell at a charge of +1 came out unstable beside a stable open one, from whose structure it wasn't started. So a lower form or spin of it may have been missed, and its energy and levels aren't settled. Whether a charge more positive than +1 is stable isn't known, since that turns on an energy that this method can't give.", "These numbers aren't settled, and are only for information. The charges that came out stable are +3, 0, −1, −2 and −3.", "With the Fermi level less than 0.41 eV below the conduction-band bottom its energy is below zero, so it would form until it had pushed the Fermi level back.", "The charge −1 is stable by only 0.09 eV, which is within this method's error, so it may not be stable at all. No charge more positive than +3 was calculated, though it may reach one, so a level may be missing, and the formation energy too high. Only the nearest neighbours are listed, so longer bonds may be left out. In such a compound of Bi, HSE06's gap may be too wide as well as too narrow, and the levels' depths err with it. The edges' error also passes into the formation energies of charged states, and of those with a shallow or localised carrier.", "At one or more charges, the potentials at the distant atoms, on which the correction for the supercell's size is aligned, disagree among themselves. So that correction is unusually uncertain there, and the values that it's likeliest to spoil aren't given.", "The remaining notes are on the crystal's structure and ground state.", "Without spin–orbit coupling, a wide gap in r²SCAN of an oxide of Bi is typically within about 10% of the measured edge of absorption."]}, "run_times": {"this_property": ["Our DFT code, HSE06 single point with band energies (26 atoms, 36 k-points, bands at 3 k-points): 3.5 min on 16 vCPUs (AMD EPYC).", "Our DFT code, r²SCAN single point with band energies (26 atoms, 72 k-points, bands at 4 k-points): 11 s on 16 vCPUs (AMD EPYC).", "Our DFT code, r²SCAN DFPT Γ-point phonons, permittivity and Born charges with their ground state (26 atoms, 48 k-points, further k-points of its own for the field's response): 89 s on 16 vCPUs (AMD EPYC).", "pydefect, finite-size charge corrections, 47 runs: 2 to 5 s each on 4 vCPUs, summing to 2.3 min.", "Our DFT code, r²SCAN single point, 8 runs (104 atoms, 1 k-point): from 92 s (charged cell) to 3.6 min (spin-polarised, charged cell) on 4 vCPUs (Intel Xeon), summing to 21 min.", "Its runs, timed or not, include those on the perfect crystal, and any on an element, but not those behind its hull of competing phases."]}}